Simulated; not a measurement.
{"formula": "Pd6Zn2Bi", "space_group": "C2/m", "property": "electric field gradients and quadrupole couplings", "method": {"name": "r²SCAN", "program": "our DFT code", "known_error": "In our tests on 74 crystals, 83 quadrupole couplings of various elements lay typically 10% from the measured ones, and within 25% four times in five, though small ones can be far off."}, "notes": ["The gradients are for atoms at rest. Vzz is the tensor's principal value of largest size. A coupling is the size of eQVzz/h, for the isotope's tabulated quadrupole moment Q (Stone, IAEA, INDC(NDS)-0833, 2021, and for Bi arXiv:2503.19488). A site's number counts its element's sites in the structure's order. The gradients are calculated with harder PAW data than usual, which can change the gradients at elements other than Bi by about a tenth.", "Spin–orbit coupling is left out, which can move the gradients at and beside Bi. In our tests it moved some heavy elements' by next to nothing, and Bi's in Bi₂Se₃ by over half."], "caution": "Some of these results are doubtful; see the notes after them.", "structure": {"cell": {"a": 8.808, "b": 3.764, "c": 8.921, "beta": 101.73}, "sites": [["Pd", "4i", 0.0199, 0, 0.3192], ["Pd", "4i", 0.315, 0, 0.1264], ["Pd", "4i", 0.3464, 0, 0.4495], ["Zn", "4i", 0.2902, 0, 0.7218], ["Bi", "2a", 0, 0, 0]], "relaxed_in": "r²SCAN", "starting_structure": "a calculated one from the Alexandria database"}, "values": {"sites": {"Pd1": {"Vzz_1e21_V_per_m2": 4.04, "asymmetry": 0.08, "isotope": "105Pd", "quadrupole_coupling_size_MHz": 64.4, "highest_NQR_line_MHz": 19.3}, "Pd2": {"Vzz_1e21_V_per_m2": 4.78, "asymmetry": 1.0, "isotope": "105Pd", "quadrupole_coupling_size_MHz": 76.2, "highest_NQR_line_MHz": 20.2}, "Pd3": {"Vzz_1e21_V_per_m2": -1.58, "asymmetry": 0.36, "isotope": "105Pd", "quadrupole_coupling_size_MHz": 25.2, "highest_NQR_line_MHz": 7.36}, "Zn": {"Vzz_1e21_V_per_m2": 4.34, "asymmetry": 0.52, "isotope": "67Zn", "quadrupole_coupling_size_MHz": 12.8, "highest_NQR_line_MHz": 3.67}, "Bi": {"Vzz_1e21_V_per_m2": -25.4, "asymmetry": 0.95, "Vzz_axis": "at 43° to its shortest bond (to Pd)", "isotope": "209Bi", "quadrupole_coupling_size_MHz": 259, "highest_NQR_line_MHz": 39.8}}}, "ground_state": {"method": "r²SCAN", "program": "our DFT code", "energy_above_hull_meV_per_atom": 94, "magnetic_order": "none"}, "notes_on_the_results": {"notes": ["By Löwdin's projections, Bi's p orbital along the axis of Vzz holds 1.14 electrons, and the two across it 1.06 each on average. These counts move charge from anions to cations, so they compare only between sites with like neighbours, and to about 0.03 electron. In our tests an imbalance of under 0.2 electron followed the gradient poorly.", "The gradient at Pd1, Pd2 and Pd3 is what is left of large parts that cancel. In our repeats of gradients over 0.3 × 10²¹ V/m² that passed our other checks, our DFT code's and VASP's sizes differed by over a quarter at 3 of 36 sites of Pd and 12 of 55 of Pt.", "At Pd1, Pd2, Pd3 and Zn, a coarser mesh of k-points may change the gradient by up to a quarter, or by 0.04 × 10²¹ V/m² where it is small.", "Where the asymmetry is near 1, Vzz's sign and axis say little."]}, "run_times": {"this_property": ["Our DFT code, r²SCAN single point with electric field gradients, 2 runs (9 atoms, 800 eV cutoff): 95 s (1,296 k-points) and 3.2 min (2,880 k-points) on 16 vCPUs (Intel Xeon).", "Our DFT code, r²SCAN single point (9 atoms, 675 k-points): 32 s on 16 vCPUs (Intel Xeon).", "Together these used 85 vCPU-minutes."]}}